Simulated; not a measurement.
{"formula": "LaMg5Rh6", "space_group": "Cmmm", "property": "optical response and colour of a metal", "method": {"name": "r²SCAN", "program": "dft", "known_error": "In our tests on 21 metals, its reflectance near 633 nm missed the measured one by 4 percentage points in the median, but by 19 to 28 in copper, TiN and AuAl₂, and in an earlier test by 38 in VN."}, "notes": ["The spectrum is that of independent particles, without local fields or spin–orbit coupling. The free electrons' damping isn't calculated, but taken as 0.1 eV. The transitions between bands are smeared by 0.1 eV, and their lifetimes, which would smooth peaks and dips, are left out.", "A reflectance is a flat surface's at normal incidence, and the colour is that of its mirror reflection in daylight. They and ε are means over polarisations. The film is free-standing and has that mean ε, and the sunlight is AM1.5G. The sphere is far smaller than the wavelength, and a value for a range is a mean over photon energy.", "r²SCAN misplaces the f levels of La, so the transitions from or to them are unreliable.", "The lowest plasmon is taken as the first energy at which ε₁ rises through zero with an ε₂ under 2, or under 5 if that zero is sharp. The strongest peak of energy loss can lie far higher. Over 8 eV ε₁ often grazes zero, so the plasmon can be many eV wide, and another zero could have counted. Its energy hasn't been tested against measurement."], "structure": {"cell": {"a": 4.473, "b": 13.408, "c": 6.387}, "sites": [["La", "2a", 0, 0, 0], ["Mg", "2d", 0, 0, 0.5], ["Mg", "4i", 0, 0.3257, 0], ["Mg", "4j", 0, 0.3328, 0.5], ["Rh", "4l", 0, 0.5, 0.2627], ["Rh", "8n", 0, 0.1696, 0.2578]], "relaxed_in": "r²SCAN", "starting_structure": "a calculated one from the Alexandria database"}, "values": {"unscreened_plasma_energy_of_free_electrons_eV": 4.45, "least_unscreened_plasma_energy_over_polarisations_eV": 4.37, "polarisation_of_plasmon_and_onset": "none, as they are those of the mean ε", "lowest_plasmon_eV": 14.21, "interband_onset_eV": null, "reflectance_percent": {"450 nm": 53, "550 nm": 57, "633 nm": 59, "650 nm": 59}, "permittivity_at_633_nm": {"ε1": -5.5, "ε2": 19}, "interband_ε2": {"0.5 eV": 48, "0.75 eV": 55, "1 eV": 44, "1.25 eV": 29, "1.5 eV": 23, "2 eV": 18, "3 eV": 10, "5 eV": 7.5}, "plasmonic_quality_−ε1/ε2_at_633_nm": 0.3, "colour_CIELAB": {"L*": 80, "a*": 0, "b*": 4, "C*": 4}, "sunlight_absorbed_by_an_opaque_piece_percent": 38, "daylight_through_a_10_nm_film_percent": 26, "width_of_hyperbolic_range_eV": 0.0, "absorption_of_a_small_sphere_in_water_um2_per_um3": {"400 to 700 nm": 20, "700 to 1350 nm": 5.1}, "mean_interband_ε2_from_800_to_2500_nm": 40}, "ground_state": {"method": "r²SCAN", "program": "dft", "energy_above_hull_meV_per_atom": 21, "magnetic_order": "none"}, "notes_on_the_results": {"notes": ["The free electrons' plasma energy is 4.45 eV (4.4 along a, 4.4 along b and 4.5 along c). The mean ε₁ first rises through zero at 8.67 eV, but with an ε₂ of 2.7 that is too damped to count as a plasmon. With such a loss a zero counts only if its width is under a fifth of its energy, and this one's width is 6.85 eV. The lowest zero that is sharp, or has little loss, is the plasmon at 14.21 eV.", "The mean ε₂ of the transitions between bands is already over 1 at 0.3 eV, the lowest energy that is looked at, so no onset is given. A clear window, in which it stays under 1 just above the plasmon, is looked for only where the plasmon lies under 5 eV.", "At 633 nm, depending on the polarisation, it reflects 59% along a, 57% along b and 61% along c, a contrast of 4 points.", "The absorption of a small sphere of it in water has no strong, clear peak between 0.5 and 5 eV, but rises to 66 μm² per μm³ by 5 eV. The sphere's plasmon needs ε₁ near −3.5 and a small ε₂.", "From 7.52 eV to 7.69 eV, ε₁ is negative for one polarisation and positive for another. But to count as hyperbolic it has to be larger in size than ε₂ in both, and no such range is 0.05 eV wide. Within that stretch it comes nearest at 7.60 eV, where ε is −0.58 + 2.7i along a, 0.13 + 3.6i along b and −1.1 + 3.7i along c."]}, "run_times": {"this_property": ["r²SCAN single point with independent-particle optics (12 atoms, 320 k-points, 80-point k-mesh for the optics, 184 bands, k·p interpolation between the k-points): 1.9 min on 4 vCPUs (AMD EPYC)."]}}